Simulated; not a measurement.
{"formula": "Li2Sm2Ge3", "space_group": "Cmcm", "property": "surface energy and work function", "of": {"face": "(0 1 0)", "terminations": ["2 Li, with Ge at 0.54 Å beneath it as cut", "Sm, with 2 Ge at 1.77 Å beneath it as cut"]}, "method": {"name": "r²SCAN on a slab", "program": "our DFT code", "known_error": "In our r²SCAN tests, work functions were 0.2 eV too low on average and up to 0.7 (37 faces of 16 crystals), and five elements' mean surface energies within 21% of measurement; compounds' are untested."}, "notes": ["The surface stress is rough: in our test on one face of a metal, it went from 0.8 to 1.9 N/m with the mesh and the thickness.", "The cut breaks 19.9 Li–Sm (3.09 to 3.12 Å), 10.0 Sm–Ge (3.10 to 3.15 Å) and 6.6 Li–Ge (2.55 Å) bonds per nm², for the two new faces together.", "The slab's two sides differ, so its energy and stress are their means, and any pair of numbers is in the order of the terminations.", "The slab is bare and stoichiometric. A learned potential (PET-OMat) chose its cut and starting positions, from which r²SCAN relaxed it, with its middle held. A reconstruction may have been missed, and no other thickness was tried.", "The remaining notes are on the crystal's structure and ground state.", "Sm is calculated as trivalent, with its 4f electrons held in the core, so their moment and levels are left out. Its PAW file is pslibrary's, regenerated with an added f projector that was set by agreement with VASP."], "structure": {"cell": {"a": 4.384, "b": 18.517, "c": 6.863}, "sites": [["Li", "8f", 0, 0.1914, 0.0613], ["Sm", "4c", 0, 0.3426, 0.25], ["Sm", "4c", 0, 0.5528, 0.25], ["Ge", "4c", 0, 0.7204, 0.25], ["Ge", "8f", 0, 0.062, 0.567]], "relaxed_in": "r²SCAN", "starting_structure": "a measured one from the Crystallography Open Database", "slab": {"atoms": 28, "thickness_A": 18.5, "surface_cell": {"a": 4.38, "b": 6.86, "gamma": 90.0}}}, "values": {"mean_surface_energy_J_per_m2": 1.25, "work_function_eV": [3.2, 2.43], "mean_tensile_surface_stress_averaged_over_directions_N_per_m": 0.6, "outer_atoms_move_out_from_slab_middle_A": [{"Li": 0.08}, {"Sm": -0.22}]}, "ground_state": {"method": "r²SCAN", "program": "our DFT code", "energy_above_hull_meV_per_atom": 0, "magnetic_order_without_4f_moments": "none"}, "notes_on_the_results": {"notes": ["Another cut of this face gives 1.13 J/m², as the mean of its two sides."]}, "run_times": {"this_property": ["The learned potential PET-OMat, first guess at the structure, which DFT may not use (14 atoms): 8 s on 4 vCPUs (Intel Xeon).", "The learned potential PET-OMat, screening and relaxations of candidate slabs, 3 runs (at most 112 atoms): from 45 s (1 face) to 5.8 min (14 faces) on 16 vCPUs (AMD EPYC), summing to 7.6 min.", "Our DFT code, r²SCAN relaxation in a fixed cell, 4 runs (cell with vacuum): from 58 s (28 atoms, 36 k-points, 6 steps) to 2.0 min (56 atoms, 30 k-points, 5 steps) on 16 vCPUs (AMD EPYC), summing to 5.2 min.", "Our DFT code, r²SCAN single point, 8 runs: from 22 s (14 atoms, 720 k-points) to 86 s (56 atoms, 56 k-points, cell with vacuum) on 16 vCPUs (AMD EPYC), summing to 6.5 min.", "Together these used 5.1 vCPU-hours.", "These runs were for 4 cuts of its faces together."]}}